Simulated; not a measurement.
{"material": "amorphous SiO₂/largely crystalline HfO₂ with an oxide layer of 75% La and 25% Ac", "family": "dipole layers between amorphous silica and largely crystalline hafnia", "design": {"dopant": "Ac", "codopant": "La", "share": 75}, "added_cations_1e14_per_cm2": {"Ac": 1.81, "La": 5.44}, "method": "Learned potentials made this structure. NEP89 quenched the two films, and PET-MAD relaxed them, and then, with every mass set to 25 u, melted the middle of the stack at 5000 K, held it at 3200 K for 4.5 ps, cooled it to 1400 K in 9 ps and then to 100 K, and relaxed it. r²SCAN at 500 eV (PAW, Γ point, dipole correction) then relaxed it for up to 12 steps, towards 0.12 eV/Å. Atoms tagged 0 stayed where the potentials put them, and those tagged 2 moved as one body. The undoped stacks' and crystalline oxides' values were calculated beforehand in the DFT code, with the same PAW files. A threshold shift is the vacuum step of a blank, which is the same stack with a layer of HfO₂, less this stack's.", "check_against_measurements": "This method missed its check: for six elements, differences between mean shifts were 0.32 V off, where 0.25 was allowed and predicting no change gives 0.44. That supports a large change's direction, and not its size. The other quantities are unchecked. No measured shift was compared for Ac.", "limits": "There is no silicon channel, gate metal or fixed charge, and the layer was put at the interface by hand. The potentials have no explicit long-range electrostatics. PET-MAD's energies favour large dipoles more than r²SCAN's do, so it probably exaggerates differences between layers. The slab's free faces can set its gap. The melt's height is fixed by an assumed volume for each oxide, which the added thickness mostly repeats.", "note": "This is one small glass. Its step scatters from glass to glass by 0.6 to 1.2 V, depending on the layer, so only the mean of many is a prediction. A state's shares are as the DFT code divides it among the atoms, and another division would give other shares.", "zero_of_the_shifts": "The blank only adds HfO₂ to HfO₂, which should shift nothing, yet its vacuum step lies 0.26 ± 0.05 V from that of the stack with no layer, for an unknown cause. So the zero of these shifts is unsure by about that much, and those from the blank were mostly more negative than the measured ones.", "threshold_shift_of_all_cells_V": {"mean": -0.598, "standard_error": 0.068, "cells": 128, "mean_from_the_stack_with_no_layer": -0.333}, "r2SCAN": {"vacuum_step_hafnia_less_silica_eV": -0.456, "slab_gap_eV": 3.869, "highest_filled_state_shares": {"O": 0.94, "Si": 0.0, "Hf": 0.04, "La": 0.02, "Ac": 0.0}, "lowest_empty_state_shares": {"O": 0.42, "Si": 0.04, "Hf": 0.01, "La": 0.46, "Ac": 0.07}, "threshold_shift_V": -1.132, "largest_force_left_eV_per_angstrom": 0.112, "dopants": {"Ac": {"effective_coordination_number": 6.15, "oxygen_bond_angstrom": 2.609, "share_of_its_oxygens_on_Si": 0.46, "share_of_its_oxygens_on_Hf": 0.54}, "La": {"effective_coordination_number": 5.53, "oxygen_bond_angstrom": 2.405, "share_of_its_oxygens_on_Si": 0.52, "share_of_its_oxygens_on_Hf": 0.55}}, "Si_O_Si_bridges": 41, "oxygens_on_one_Si": 14, "O_O_bonds": 0}, "structure_from_the_learned_potentials": {"cell_angstrom": [10.5, 10.5, 30.0], "elements": "O Si O O Si O O O O O O O Si Si O O Si Si O O Si O O O O O O Si Si O Si Si O Si Si Si O Si O O O Si Si O O O O O Si Si O O Si Si O O O O O O Si O O O O Si O O O O Si O O O O Hf O O Hf O O O O O O O Hf O O O O O O Hf O O O O Hf O O O Hf Hf O O Hf Hf O O O O O O O O Hf O Hf O Hf Hf O Hf O Hf O Hf O Hf Hf O Hf O O Hf O Hf Hf O O Hf O Hf O La O O O O Ac O O La La La O Ac O O O La O La", "tags": "11101010001001110000010010011111101100010101111100010010000101001011001012222211221111222121212211221211112221111112122212222121211121212221121111111111111111111111", "positions_angstrom": [[2.852, 5.761, 10.12], [3.475, 7.287, 9.987], [9.278, 2.574, 11.773], [10.174, 3.996, 5.382], [3.488, 9.629, 16.781], [6.128, 1.006, 5.86], [5.5, 1.668, 10.208], [4.032, 7.667, 8.484], [0.287, 7.834, 7.698], [8.171, 8.088, 8.048], [9.261, 7.618, 16.601], [9.475, 1.37, 5.774], [5.433, 10.312, 6.755], [3.759, 4.478, 9.636], [9.726, 8.554, 10.038], [7.931, 1.219, 9.937], [9.619, 8.668, 8.448], [2.504, 10.096, 7.016], [2.319, 4.42, 5.761], [2.261, 8.677, 6.214], [0.765, 8.012, 6.154], [7.054, 6.932, 10.169], [1.303, 0.606, 6.643], [10.314, 9.224, 5.543], [6.351, 5.725, 12.386], [5.412, 8.695, 6.437], [7.575, 3.194, 5.684], [4.609, 4.8, 15.559], [4.165, 1.77, 11.075], [3.374, 3.156, 10.504], [5.866, 6.17, 10.966], [8.289, 1.275, 11.56], [10.364, 4.115, 9.919], [4.936, 7.294, 7.18], [5.667, 7.795, 15.372], [10.192, 3.962, 11.532], [6.409, 2.52, 7.987], [6.594, 1.3, 9.048], [6.242, 6.45, 7.627], [9.823, 3.733, 17.149], [8.523, 5.543, 8.606], [10.206, 9.383, 11.372], [10.264, 0.127, 6.427], [7.129, 1.493, 12.663], [9.253, 5.132, 12.11], [6.578, 7.52, 16.737], [4.82, 9.145, 15.857], [4.212, 2.096, 12.647], [9.132, 2.937, 6.091], [0.816, 5.0, 6.015], [6.099, 10.469, 8.238], [2.442, 8.344, 10.583], [6.217, 2.586, 6.362], [9.75, 4.507, 8.48], [6.576, 8.324, 14.183], [9.269, 3.171, 7.695], [0.504, 5.069, 7.613], [4.152, 6.164, 6.303], [0.719, 6.55, 5.45], [3.371, 0.402, 10.827], [3.755, 4.588, 6.534], [4.682, 7.272, 11.064], [2.544, 9.824, 8.608], [3.454, 4.271, 8.097], [0.882, 10.369, 10.804], [7.463, 6.754, 8.62], [3.758, 2.43, 18.709], [8.169, 5.707, 14.635], [3.888, 0.28, 6.614], [4.923, 3.544, 6.035], [2.295, 9.912, 10.191], [9.679, 10.195, 7.89], [1.109, 2.412, 18.96], [2.786, 2.425, 22.597], [0.061, 2.417, 22.792], [4.191, 7.667, 23.088], [2.819, 0.668, 24.548], [8.07, 0.669, 24.549], [8.586, 1.892, 16.912], [3.757, 5.804, 18.951], [0.054, 5.914, 22.797], [8.065, 4.168, 24.563], [8.931, 4.123, 20.862], [1.29, 4.116, 20.791], [3.027, 4.353, 15.393], [6.706, 0.501, 20.623], [9.438, 4.164, 23.088], [2.815, 4.166, 24.558], [0.38, 0.662, 24.607], [6.434, 1.496, 17.44], [2.778, 5.911, 22.6], [9.201, 5.865, 18.887], [8.028, 5.912, 22.602], [7.843, 2.215, 20.611], [8.037, 2.428, 22.602], [0.061, 9.412, 22.789], [9.237, 0.584, 20.93], [3.96, 7.863, 20.905], [1.528, 2.416, 24.18], [8.067, 7.665, 24.553], [1.406, 0.692, 20.828], [5.626, 7.672, 24.618], [2.405, 5.833, 20.441], [8.025, 9.053, 17.089], [8.0, 0.097, 15.889], [3.922, 4.106, 20.892], [4.191, 4.168, 23.087], [6.779, 2.42, 24.185], [5.307, 9.416, 22.796], [1.434, 9.772, 18.788], [8.931, 2.19, 18.952], [9.214, 9.487, 18.745], [9.217, 7.708, 20.983], [1.272, 5.424, 18.638], [6.154, 2.768, 19.803], [0.376, 7.665, 24.612], [4.951, 4.177, 19.005], [5.63, 0.668, 24.61], [9.442, 7.663, 23.085], [5.624, 4.168, 24.616], [7.938, 9.331, 20.439], [4.196, 0.67, 23.084], [2.815, 7.665, 24.555], [6.774, 5.917, 24.188], [5.312, 2.42, 22.795], [5.415, 0.835, 19.054], [5.304, 5.92, 22.801], [2.583, 9.451, 20.466], [2.785, 9.415, 22.599], [8.027, 6.096, 20.502], [0.048, 0.608, 19.222], [6.686, 9.509, 18.64], [1.527, 9.412, 24.18], [10.402, 1.01, 17.061], [8.037, 9.415, 22.6], [10.349, 4.155, 19.179], [0.373, 4.164, 24.614], [9.448, 0.664, 23.082], [6.777, 9.417, 24.182], [3.969, 0.674, 20.796], [4.039, 9.824, 18.38], [1.523, 5.912, 24.184], [6.761, 7.695, 20.553], [2.553, 2.395, 20.507], [3.287, 0.622, 16.157], [0.656, 7.646, 18.0], [5.278, 4.907, 10.066], [10.408, 8.343, 12.54], [1.077, 3.817, 12.357], [7.772, 2.868, 15.41], [5.903, 1.121, 14.9], [9.002, 10.364, 11.855], [5.286, 3.881, 14.394], [7.539, 3.904, 13.311], [5.19, 7.603, 18.909], [8.434, 7.275, 13.071], [1.527, 7.641, 20.283], [1.885, 2.478, 16.72], [5.29, 4.467, 16.976], [2.485, 8.407, 16.726], [4.786, 6.416, 15.187], [8.032, 5.391, 16.786], [6.55, 5.443, 19.216], [3.167, 4.152, 12.951]]}, "structure_after_r2SCAN": {"cell_angstrom": [10.5, 10.5, 30.0], "elements": "O Si O O Si O O O O O O O Si Si O O Si Si O O Si O O O O O O Si Si O Si Si O Si Si Si O Si O O O Si Si O O O O O Si Si O O Si Si O O O O O O Si O O O O Si O O O O Si O O O O Hf O O Hf O O O O O O O Hf O O O O O O Hf O O O O Hf O O O Hf Hf O O Hf Hf O O O O O O O O Hf O Hf O Hf Hf O Hf O Hf O Hf O Hf Hf O Hf O O Hf O Hf Hf O O Hf O Hf O La O O O O Ac O O La La La O Ac O O O La O La", "tags": "11101010001001110000010010011111101100010101111100010010000101001011001012222211221111222121212211221211112221111112122212222121211121212221121111111111111111111111", "positions_angstrom": [[2.847, 5.764, 10.108], [3.477, 7.285, 9.991], [9.288, 2.539, 11.768], [10.174, 3.996, 5.382], [3.48, 9.583, 16.775], [6.128, 1.006, 5.86], [5.49, 1.67, 10.189], [4.032, 7.667, 8.484], [0.287, 7.834, 7.698], [8.171, 8.088, 8.048], [9.235, 7.574, 16.556], [9.475, 1.37, 5.774], [5.433, 10.312, 6.755], [3.754, 4.481, 9.637], [9.743, 8.533, 10.032], [7.934, 1.213, 9.922], [9.619, 8.668, 8.448], [2.504, 10.096, 7.016], [2.319, 4.42, 5.761], [2.261, 8.677, 6.214], [0.765, 8.012, 6.154], [7.038, 6.943, 10.159], [1.303, 0.606, 6.643], [10.314, 9.224, 5.543], [6.365, 5.724, 12.387], [5.412, 8.695, 6.437], [7.575, 3.194, 5.684], [4.603, 4.784, 15.548], [4.158, 1.78, 11.061], [3.366, 3.151, 10.477], [5.868, 6.171, 10.974], [8.292, 1.25, 11.545], [10.351, 4.097, 9.91], [4.936, 7.294, 7.18], [5.664, 7.752, 15.377], [10.174, 3.94, 11.523], [6.409, 2.52, 7.987], [6.594, 1.3, 9.048], [6.242, 6.45, 7.627], [9.802, 3.679, 17.154], [8.523, 5.543, 8.606], [10.21, 9.361, 11.372], [10.264, 0.127, 6.427], [7.114, 1.462, 12.619], [9.22, 5.101, 12.088], [6.56, 7.449, 16.741], [4.821, 9.098, 15.866], [4.21, 2.111, 12.625], [9.132, 2.937, 6.091], [0.816, 5.0, 6.015], [6.099, 10.469, 8.238], [2.451, 8.347, 10.587], [6.217, 2.586, 6.362], [9.75, 4.507, 8.48], [6.596, 8.3, 14.21], [9.269, 3.171, 7.695], [0.504, 5.069, 7.613], [4.152, 6.164, 6.303], [0.719, 6.55, 5.45], [3.368, 0.408, 10.815], [3.755, 4.588, 6.534], [4.679, 7.266, 11.07], [2.544, 9.824, 8.608], [3.454, 4.271, 8.097], [0.877, 10.356, 10.802], [7.463, 6.754, 8.62], [3.741, 2.388, 18.685], [8.184, 5.622, 14.627], [3.888, 0.28, 6.614], [4.923, 3.544, 6.035], [2.292, 9.911, 10.192], [9.679, 10.195, 7.89], [1.083, 2.364, 18.968], [2.791, 2.376, 22.577], [0.065, 2.368, 22.771], [4.195, 7.617, 23.067], [2.823, 0.619, 24.528], [8.075, 0.62, 24.528], [8.572, 1.824, 16.894], [3.754, 5.748, 18.932], [0.059, 5.864, 22.776], [8.069, 4.118, 24.542], [8.932, 4.071, 20.841], [1.282, 4.073, 20.785], [3.021, 4.355, 15.372], [6.706, 0.451, 20.616], [9.442, 4.115, 23.067], [2.819, 4.116, 24.537], [0.384, 0.613, 24.586], [6.426, 1.423, 17.415], [2.782, 5.862, 22.58], [9.192, 5.828, 18.863], [8.032, 5.862, 22.581], [7.836, 2.164, 20.591], [8.042, 2.378, 22.581], [0.066, 9.362, 22.768], [9.237, 0.538, 20.913], [3.956, 7.811, 20.897], [1.533, 2.367, 24.159], [8.072, 7.615, 24.532], [1.407, 0.64, 20.814], [5.63, 7.622, 24.597], [2.404, 5.782, 20.42], [8.004, 8.993, 17.077], [8.016, 0.029, 15.881], [3.926, 4.057, 20.874], [4.195, 4.119, 23.066], [6.784, 2.37, 24.164], [5.312, 9.367, 22.775], [1.42, 9.713, 18.784], [8.902, 2.119, 18.928], [9.204, 9.43, 18.712], [9.22, 7.66, 20.96], [1.269, 5.373, 18.621], [6.147, 2.702, 19.776], [0.38, 7.616, 24.592], [4.945, 4.123, 18.989], [5.635, 0.619, 24.589], [9.447, 7.613, 23.064], [5.628, 4.118, 24.595], [7.934, 9.281, 20.419], [4.201, 0.62, 23.063], [2.82, 7.615, 24.534], [6.779, 5.868, 24.167], [5.316, 2.371, 22.774], [5.41, 0.782, 19.051], [5.308, 5.87, 22.78], [2.582, 9.4, 20.443], [2.789, 9.366, 22.578], [8.028, 6.049, 20.487], [0.042, 0.554, 19.207], [6.676, 9.458, 18.635], [1.532, 9.363, 24.159], [10.396, 0.948, 17.063], [8.041, 9.366, 22.579], [10.347, 4.115, 19.167], [0.378, 4.114, 24.593], [9.452, 0.615, 23.061], [6.782, 9.367, 24.161], [3.972, 0.632, 20.78], [4.019, 9.766, 18.378], [1.528, 5.862, 24.163], [6.766, 7.646, 20.545], [2.545, 2.346, 20.486], [3.292, 0.574, 16.145], [0.639, 7.602, 17.974], [5.273, 4.91, 10.072], [10.431, 8.333, 12.545], [1.07, 3.812, 12.321], [7.759, 2.798, 15.39], [5.884, 1.005, 14.893], [8.991, 10.331, 11.834], [5.277, 3.872, 14.383], [7.51, 3.847, 13.306], [5.187, 7.543, 18.907], [8.47, 7.231, 13.132], [1.534, 7.588, 20.262], [1.842, 2.439, 16.706], [5.298, 4.468, 16.964], [2.467, 8.369, 16.709], [4.766, 6.396, 15.163], [8.013, 5.329, 16.788], [6.538, 5.384, 19.229], [3.155, 4.174, 12.952]]}, "run_times": ["melt and quench of 2 cells with the learned potential PET-MAD, 64 runs (164 atoms): 1,995 to 6,386 s each on 4 vCPUs (AMD EPYC, Intel Xeon).", "r²SCAN relaxation, 128 runs (164 atoms): 280 to 3,078 s each on 16 vCPUs (AMD EPYC, Intel Xeon).", "HSE06 single point, 4 runs (164 atoms): 790 to 1,304 s each on 16 vCPUs (AMD EPYC, Intel Xeon)."]}